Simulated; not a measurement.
{"formula": "Na3UCl7", "space_group": "P1", "property": "refractive index and optical absorption", "method": {"name": "r²SCAN+U by independent particles, moved to HSE06's gap, without excitons, local fields, phonons or spin–orbit coupling", "program": "dft", "known_error": "We have no test on magnets, and in our tests on 54 other crystals with direct gaps over 1.2 eV, it missed the refractive index measured below the gap by 3% on average."}, "notes": ["In a magnet one shift for all transitions is crude, and those within an ion's own shell, which colour many such crystals, are missing. With uranium, spin–orbit coupling could lower the edge by anything from almost nothing to about 1.2 eV, and no value from this spectrum is corrected for that. If p, d or f levels of uranium form a band edge, spin–orbit coupling mixes them, which can brighten a weak or forbidden transition, though not one that parity forbids, and can shrink the spread between polarisations. r²SCAN+U misplaces the f levels of uranium, so the transitions from or to them are unreliable.", "Spin–orbit coupling, which is left out, splits a partly filled f shell, and may change the gap and this spectrum markedly.", "The onsets share the error of HSE06's gap. We have no test on such magnets, and in our tests on four magnetic dioxides of actinides HSE06 missed the measured gap by 0.3 eV on average.", "Coordinates of k are in the reciprocal axes of the conventional cell.", "The remaining notes are on the crystal's structure and ground state.", "The ground state's moments on uranium are the spins alone, without the orbital moments that spin–orbit coupling brings. The real moments on uranium, and their order, may be quite different, or they may vanish.", "An order of f orbitals can distort a crystal far more here than it really does.", "In our tests on UO₂, CeO₂ and CeF₃, the gap in r²SCAN+U was about 1 to 3 eV too narrow (against the measured gaps in Chen and Kaltsoyannis, J. Phys. Chem. C 126, 11426, 2022; Lukens et al., Chemical Science, 2023; and Itoh et al., Journal of Luminescence, 2009).", "With spin–orbit coupling a gap in r²SCAN+U is usually too narrow, so it needn't be nearer the real one than the gap without.", "r²SCAN+U can choose the wrong magnetic order, or give one to a crystal that really has none."], "caution": "The crystal's structure or ground state is in some doubt; see the notes after the results.", "structure": {"cell": {"a": 6.841, "b": 6.894, "c": 7.174, "alpha": 106.12, "beta": 108.53, "gamma": 99.52}, "sites": [["Na", "1a", 0, 0, 0], ["Na", "1a", 0.1984, 0.667, 0.3843], ["Na", "1a", 0.6846, 0.1859, 0.3736], ["U", "1a", 0.5031, 0.511, 0.9252], ["Cl", "1a", 0.1019, 0.4497, 0.6446], ["Cl", "1a", 0.3407, 0.8206, 0.1074], ["Cl", "1a", 0.3491, 0.3404, 0.1574], ["Cl", "1a", 0.4354, 0.1488, 0.6238], ["Cl", "1a", 0.6393, 0.6955, 0.6953], ["Cl", "1a", 0.8229, 0.3342, 0.0924], ["Cl", "1a", 0.8485, 0.8364, 0.2499]], "relaxed_in": "r²SCAN+U (U = 1 eV on uranium)", "starting_structure": "a calculated one from the Alexandria database"}, "values": {"refractive_index_at_long_wavelengths": 1.68, "electronic_permittivity": 2.84, "refractive_index_at_589_nm": 1.71, "refractive_index_at_589_nm_by_polarisation": {"at 45° from c": 1.7, "at 39° from a": 1.72, "at 51° from c": 1.72}, "birefringence_at_long_wavelengths": 0.017, "birefringence_at_589_nm": 0.022, "abbe_number": 31, "onset_of_direct_absorption_at_1_per_μm_eV": 3.76, "onset_above_band_gap_eV": 0.55, "onset_of_direct_absorption_at_10_per_μm_eV": 5.13, "direct_absorption_at_589_nm_per_μm": 0, "efficiency_of_an_ideal_solar_cell_0.5_μm_thick_by_direct_absorption_percent": 0.9}, "ground_state": {"method": "r²SCAN+U", "program": "dft", "energy_above_hull_meV_per_atom": 33, "magnetic_order": "ferromagnetic", "kind_of_order_is_decided_in_this_method": false}, "notes_on_the_results": {"notes": ["Every transition is moved up by 1.46 eV, which makes the least direct gap 3.25 eV, as in HSE06. The band gap in HSE06 is 3.21 eV, and without phonons nothing is absorbed between the two.", "The transition across r²SCAN+U's least direct gap, at a point near k = (−0.51, 0.26, 0.43), is forbidden or nearly so: its Kane energy 2|p|²/m is under 0.01 eV. No transition at that point up to 3.0 eV higher has a mean Kane energy of 1 eV.", "Direct absorption that is under 1 per μm, but can still matter in a thick piece, begins at the least direct gap of 3.25 eV.", "Some polarisation reaches 1 per μm at 3.61 eV, and at 4.17 eV all of them do, a spread of 0.56 eV. The first polarisation lies at 30° from a and the last at 40° from c, 69° apart. In between, the strongest absorption falls back to 0.24 per μm, at 3.94 eV.", "Up to 10 eV, the mean ε₂, smoothed by 0.1 eV, has peaks of 1.5 at 6.1 eV and 2.1 at 8.1 eV.", "The remaining notes are on the crystal's structure and ground state.", "The crystal's relaxation began in space group Cm with 11 atoms in the primitive cell, and didn't keep that symmetry.", "The magnetic order is undecided, since the lowest states are too close to rank with confidence."]}, "run_times": {"this_property": ["HSE06 single point with band energies, 2 runs (11 atoms, 3×3×3 k-mesh, bands at 8 k-points, spin-polarised): 13 min each on 16 vCPUs (Intel Xeon).", "PBEsol+U single point, 2 runs (11 atoms, 12 k-points, spin-polarised): 20 s to 2.1 min each on 4 vCPUs (Intel Xeon).", "PBEsol+U search for the lowest filling of the orbitals (11 atoms, 12 k-points, spin-polarised, light settings): 68 s on 4 vCPUs (Intel Xeon).", "r²SCAN+U single point with independent-particle optics, 2 runs (11 atoms, 180 k-points, spin-polarised): 4.6 min (1 k-point for the optics, 33 empty bands) and 14 min (66 empty bands, k·p interpolation between the k-points) on 16 vCPUs (Intel Xeon).", "Together these used 12 vCPU-hours."]}}